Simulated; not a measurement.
{"formula": "Mg6ScS8", "space_group": "Fm-3m", "property": "optical response and colour of a metal", "method": {"name": "r²SCAN", "program": "dft", "known_error": "In our tests on 21 metals, its reflectance near 633 nm missed the measured one by 4 percentage points in the median, but by 19 to 28 in copper, TiN and AuAl₂, and in an earlier test by 38 in VN."}, "notes": ["The spectrum is that of independent particles, without local fields or spin–orbit coupling. The free electrons' damping isn't calculated, but taken as 0.1 eV. The transitions between bands are smeared by 0.1 eV, and their lifetimes, which would smooth peaks and dips, are left out.", "A reflectance is a flat surface's at normal incidence, and the colour is that of its mirror reflection in daylight. They and ε are means over polarisations. The film is free-standing and has that mean ε, and the sunlight is AM1.5G. The sphere is far smaller than the wavelength, and a value for a range is a mean over photon energy.", "The lowest plasmon is taken as the first energy at which ε₁ rises through zero with an ε₂ under 2, or under 5 if that zero is sharp. The strongest peak of energy loss can lie far higher. Over 8 eV ε₁ often grazes zero, so the plasmon can be many eV wide, and another zero could have counted. Its energy hasn't been tested against measurement."], "structure": {"cell": {"a": 10.395}, "sites": [["Mg", "24d", 0, 0.25, 0.25], ["Sc", "4a", 0, 0, 0], ["S", "8c", 0.25, 0.25, 0.25], ["S", "24e", 0.2464, 0, 0]], "relaxed_in": "r²SCAN", "starting_structure": "a calculated one from the Alexandria database"}, "values": {"unscreened_plasma_energy_of_free_electrons_eV": 1.91, "lowest_plasmon_eV": 18.51, "interband_onset_eV": null, "reflectance_percent": {"450 nm": 14, "550 nm": 11, "633 nm": 9, "650 nm": 8}, "permittivity_at_633_nm": {"ε1": 3.4, "ε2": 0.31}, "interband_ε2": {"0.5 eV": 13, "0.75 eV": 6.0, "1 eV": 2.6, "1.25 eV": 2.2, "1.5 eV": 0.63, "2 eV": 0.25, "3 eV": 0.04, "5 eV": 3.7}, "colour_CIELAB": {"L*": 39, "a*": -2, "b*": -9, "C*": 9}, "sunlight_absorbed_by_an_opaque_piece_percent": 81, "daylight_through_a_10_nm_film_percent": 95, "absorption_of_a_small_sphere_in_water_um2_per_um3": {"400 to 700 nm": 0.68, "700 to 1350 nm": 12}, "mean_interband_ε2_from_800_to_2500_nm": 4.0}, "ground_state": {"method": "r²SCAN", "program": "dft", "energy_above_hull_meV_per_atom": 91, "magnetic_order": "none"}, "notes_on_the_results": {"notes": ["The mean ε₁ first rises through zero at 1.15 eV, but with an ε₂ of 2.3 that is too damped to count as a plasmon. With such a loss a zero counts only if its width is under a fifth of its energy, and this one's width is 0.52 eV. The lowest zero that is sharp, or has little loss, is the plasmon at 18.51 eV.", "Up to 8 eV, the mean ε₂ of the transitions between bands has local peaks of 2.4 at 3.7 eV and 13 at 7.0 eV. It is already over 1 at 0.3 eV, the lowest energy that is looked at, so no onset is given. But it falls under 1 higher up. Counting only energies below 5 eV, it stays there longest from 1.43 eV, and that stretch ends at 3.54 eV. A clear window, in which it stays under 1 just above the plasmon, is looked for only where the plasmon lies under 5 eV.", "Between 0.5 and 5 eV, a small sphere of it in water absorbs with its most prominent peak at 0.93 eV, where its cross-section for each volume is 28 μm² per μm³ and ε is −2.7 + 3.3i. The sphere's plasmon needs ε₁ near −3.5 and a small ε₂.", "The remaining notes are on the crystal's structure and ground state.", "The ground state's Fermi level lies about 0.2 eV below a gap of about 3.1 eV, with 1 hole between them for every 15 atoms."]}, "run_times": {"this_property": ["r²SCAN single point with independent-particle optics (15 atoms, 6×6×6 k-mesh, 147 bands, k·p interpolation between the k-points): 46 s on 4 vCPUs (Intel Xeon)."]}}